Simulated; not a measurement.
{"formula": "OsO4", "space_group": "I-42m", "property": "Mössbauer parameters", "of": {"nucleus": "189Os"}, "method": {"name": "r²SCAN+rVV10", "program": "dft", "known_error": "These runs use's own PAW data, which differ from the ground state's."}, "notes": ["The parameters are for atoms at rest. Velocities are for the γ ray of 36.2 keV. The coupling is eQVzz, for the ground level's tabulated quadrupole moment Q of +860 mb (Stone, IAEA, INDC(NDS)-0833, 2021).", "The isomer shift is against a source of ¹⁸⁹Ir, from the density at the nucleus by a straight line that is fitted to the measured shifts of 5 sites. So few sites, none of them in an alloy, make the known error itself unsure, and three of them are complex ions, which we calculated in salts of our own choice. We haven't compared this nucleus's calculated couplings with measured ones.", "Spin–orbit coupling is left out, which can move the gradients at and beside Os. In our tests it moved some heavy elements' by next to nothing, and Bi's in Bi₂Se₃ by over half.", "The remaining notes are on the crystal's structure and ground state.", "In a crystal of molecules, the gap in r²SCAN+rVV10 was typically 35 to 45% narrower than by G₀W₀ in our tests."], "structure": {"cell": {"a": 4.34, "c": 7.984}, "sites": [["Os", "2a", 0, 0, 0], ["O", "8i", 0.2267, 0.2267, 0.1219]], "relaxed_in": "r²SCAN+rVV10", "starting_structure": "a calculated one from the Materials Project"}, "values": {"sites": {"Os": {"isomer_shift_mm_per_s": -3.63, "quadrupole_coupling_mm_per_s": 1.02, "Vzz_1e21_V_per_m2": 1.44, "asymmetry": 0, "Vzz_axis": "along c"}}}, "ground_state": {"method": "r²SCAN+rVV10", "program": "dft", "energy_above_hull_meV_per_atom": 6, "magnetic_order": "none"}, "notes_on_the_results": {"notes": ["By Löwdin's projections in the DFT code, Os's d orbitals hold 5.40 electrons, and dxy + dx²−y² − (dxz + dyz)/2 − dz² is 0.00, with z along the axis of Vzz. These counts move charge from anions to cations, so they compare only between sites with like neighbours, and to about 0.03 electron. A positive imbalance makes Vzz more positive, but uneven p orbitals, which aren't counted, often outweigh it.", "The remaining notes are on the crystal's structure and ground state.", "The crystal's relaxation began in space group C2 with 5 atoms in the primitive cell, and ended within 0.03 Å of the higher symmetry of space group I-42m.", "The crystal lies 6 meV per atom above another structure of this formula, one from the Materials Project in space group C2/c."]}, "run_times": {"this_property": ["r²SCAN+rVV10 single point with electric field gradients (5 atoms, 600 k-points): 12 s on 4 vCPUs (Intel Xeon).", "r²SCAN+rVV10 single point (5 atoms, 600 k-points): 10 s on 4 vCPUs (AMD EPYC).", "Together these used 88 vCPU-seconds."]}}